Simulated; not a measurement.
{"formula": "Ta2Nb3Au", "space_group": "P4/mmm", "property": "Bader charges", "method": {"name": "r²SCAN, with Bader's analysis of the density", "program": "our DFT code", "known_error": "In our tests on over 100 crystals, our DFT code's and VASP's mean charges of an element differed by 0.01 e in the median, and by about 0.3 e at most, in perchlorates, where our DFT code's match a calculation with all the electrons."}, "notes": ["Sites are numbered by element in the order of the structure's list, and are given only where an element's atoms differ by 0.05 e or more.", "A Bader charge is not an oxidation state: in a salt it's usually smaller, and in an alloy it also counts how the atoms share the space.", "Our own script averages the atoms' charges, and gives any maximum of the density on a bond between two like atoms of a non-metal or metalloid to those atoms.", "Electrons between the atoms, as in an electride, count as an atom's unless the density has a maximum there.", "The values leave out spin–orbit coupling."], "values": {"mean_charges_e": {"Ta": 0.0, "Nb": 0.44, "Au": -1.33}, "charges_of_unlike_sites_e": {"Nb1": 0.21, "Nb2": 0.56}, "mean_basin_volumes_Å3": {"Ta": 18.2, "Nb": 16.4, "Au": 21.9}}, "structure": {"cell": {"a": 3.355, "c": 9.552}, "sites": [["Ta", "2g", 0, 0, 0.1702], ["Nb", "1c", 0.5, 0.5, 0], ["Nb", "2h", 0.5, 0.5, 0.3299], ["Au", "1b", 0, 0, 0.5]], "relaxed_in": "r²SCAN", "starting_structure": "a calculated one from the Alexandria database"}, "ground_state": {"method": "r²SCAN", "program": "our DFT code", "energy_above_hull_meV_per_atom": 66, "magnetic_order": "none"}, "run_times": {"this_property": ["Our DFT code, r²SCAN single point with Bader charges (6 atoms, 864 k-points): 24 s on 4 vCPUs (AMD EPYC)."]}}